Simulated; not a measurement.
{"formula": "Sc6RhPd2", "space_group": "Immm", "property": "electric field gradients and quadrupole couplings", "method": {"name": "r²SCAN", "program": "our DFT code", "known_error": "In our tests on 74 crystals, none a known magnet or with a U, 83 quadrupole couplings lay typically 10% from the measured ones, but small ones can be far off, and in four salts with nearly degenerate d orbitals Fe's Mössbauer splittings were mostly 1.6 to 3 times too large."}, "notes": ["The gradients are for atoms at rest. Vzz is the tensor's principal value of largest size. A coupling is the size of eQVzz/h, for the isotope's tabulated quadrupole moment Q (Stone, IAEA, INDC(NDS)-0833, 2021). A site's number counts its element's sites in the structure's order.", "The gradients are those of the magnetic state, whose order, uneven filling of the orbitals or slight distortion can give a site a gradient or an asymmetry that the structure's symmetry forbids. Where it makes a site's atoms differ, the largest is given. An NQR line leaves out the hyperfine field of that order, which would split it."], "caution": "Some of these results are doubtful; see the notes after them.", "values": {"sites": {"Sc1": {"Vzz_1e21_V_per_m2": -2.55, "asymmetry": 0.34, "Vzz_axis": "at 14° to its shortest bond (to Pd)", "isotope": "45Sc", "quadrupole_coupling_size_MHz": 13.6, "highest_NQR_line_MHz": 2.87}, "Sc2": {"Vzz_1e21_V_per_m2": -1.81, "asymmetry": 0.78, "Vzz_axis": "at 14° to its shortest bond (to Pd)", "isotope": "45Sc", "quadrupole_coupling_size_MHz": 9.63, "highest_NQR_line_MHz": 1.93}, "Sc3": {"Vzz_1e21_V_per_m2": 2.9, "asymmetry": 0.59, "Vzz_axis": "along c", "isotope": "45Sc", "quadrupole_coupling_size_MHz": 15.5, "highest_NQR_line_MHz": 3.19}, "Rh1": {"Vzz_1e21_V_per_m2": 2.44, "asymmetry": 0.01}, "Rh2": {"Vzz_1e21_V_per_m2": -11.8, "asymmetry": 0.6}, "Pd1": {"Vzz_1e21_V_per_m2": 12.5, "asymmetry": 0.05, "isotope": "105Pd", "quadrupole_coupling_size_MHz": 200, "highest_NQR_line_MHz": 59.9}, "Pd2": {"Vzz_1e21_V_per_m2": -1.95, "asymmetry": 0.06, "isotope": "105Pd", "quadrupole_coupling_size_MHz": 31.1, "highest_NQR_line_MHz": 9.32}}}, "structure": {"cell": {"a": 8.732, "b": 9.027, "c": 9.185}, "sites": [["Sc", "8l", 0, 0.3313, 0.2836], ["Sc", "8m", 0.1754, 0, 0.2627], ["Sc", "8n", 0.1878, 0.2576, 0], ["Rh", "2a", 0, 0, 0], ["Rh", "2d", 0.5, 0, 0.5], ["Pd", "4e", 0.3432, 0, 0], ["Pd", "4h", 0, 0.1418, 0.5]], "relaxed_in": "r²SCAN", "starting_structure": "a calculated one from the Alexandria database"}, "ground_state": {"method": "r²SCAN", "program": "our DFT code", "energy_above_hull_meV_per_atom": 65, "magnetic_order": "ferromagnetic", "kind_of_order_is_decided_in_this_method": false}, "notes_on_the_results": {"notes": ["The gradient at Pd1 and Pd2 is what is left of large parts that cancel. In our repeats of gradients over 0.3 × 10²¹ V/m² that passed our other checks, our DFT code's and VASP's sizes differed by over a quarter at 3 of 36 sites of Pd and 12 of 55 of Pt.", "At Rh1, Rh2, Pd1 and Pd2, a coarser mesh of k-points may change the gradient by up to a quarter, or by 0.04 × 10²¹ V/m² where it is small.", "The remaining notes are on the crystal's structure and ground state.", "The magnetic order is undecided, since the lowest states are too close to rank with confidence. DFT often gives a metal weak moments that the real one lacks, so this one's may not be real."]}, "run_times": {"this_property": ["Our DFT code, r²SCAN single point with electric field gradients, 2 runs (18 atoms, spin-polarised): 65 s (256 k-points) and 2.7 min (500 k-points) on 16 vCPUs (Intel Xeon)."]}}